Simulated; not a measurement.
{"material": "amorphous Hf₀.₈Zr₀.₂O₁.₂₂N₀.₅₂ on GaN", "family": "amorphous insulators on GaN and silicon carbide", "design": {"channel": "GaN", "host": "Hf", "guest": "Zr", "share": 0.2, "nitrogen": 0.3}, "what": "one cell of amorphous Hf₀.₈Zr₀.₂O₁.₂₂N₀.₅₂", "formula": "Hf28Zr7N18O43", "method": "Quenched from the melt with the learned potential PET-MAD, which also gave the vibrations, and relaxed with its cell in r²SCAN (our DFT code). The gap with vibrations is from one snapshot, so its difference from the gap at rest is noisy. A gap is at Γ. It passes over one filled level for every 20 anions, and up to as many empty ones that are spread over fewer than ten atoms. The optical permittivity is from r²SCAN in VASP.", "check_against_measurements": {"summary": "Barriers for holes were compared with 18 photoemission values from three groups, mostly of simple oxides on GaN. A change of insulator within one group's values was 0.63 eV off, against 1.03 eV for predicting no change, but among the metal oxides alone it was hardly better than predicting no change. Barriers for electrons failed the same check (1.6 eV off, no better than no change), and oxynitrides, the interface's own dipole and the other properties are unchecked.", "properties": {"barrier for holes": {"bar": "missed, with an error in a change of 0.63 eV, where 0.5 was allowed and predicting no change gives 1.03", "least_change_taken_as_resolved": "0.65 eV"}}, "failed": {"barrier for electrons": "an error in a change of 1.63 eV, against a bar of 0.50 and 1.60 for predicting no change"}}, "known_limit": "Against 12 measured cases on GaN and SiC, ten of this method's conduction edges were within about 0.8 eV, as often high as low. MgO's was about 3 eV too low, and that of an oxide of Al and Ti 1.5 eV too high. So a change in the barrier for electrons between insulators was no better than predicting none.", "caveats": ["By our own rule, a cell is partly crystallised if its cations' strongest Bragg peak is over half a perfect crystal's. Glassy ones have 0.15 to 0.4 of it, and some lie between.", "The hybrid's gaps of these glasses can miss those of real films by about 2 eV either way. Silica's is 9.9 eV against a measured 8.9 (Afanas'ev and Stesmans, 2000), and MgO's barriers on GaN are 2.3 eV for holes and 0.1 for electrons, against a measured 1.2 and 2.8 (Supardan and colleagues, 2019)."], "quench_ps": 13.8, "partly_crystallised": false, "density_g_cm3": 8.398, "optical_permittivity_zz": 4.92, "gap_ev": {"r2scan": 3.22, "hse06": 4.06, "dielectric_dependent_pbe0": 4.43, "dielectric_dependent_pbe0_with_vibrations": 4.171}, "cations": {"Hf": {"anions_around": 6.071, "median_bond_angstrom": 2.118}, "Zr": {"anions_around": 6.429, "median_bond_angstrom": 2.163}}, "largest_force_left_ev_angstrom": 0.043, "structure_from_learned_potential": {"lattice_angstrom": [[10.926, 0.0, 0.0], [0.0, 10.926, 0.0], [0.0, 0.0, 10.926]], "sites_fractional": [["O", 0.3071, 0.8912, 0.0478], ["Hf", 0.2856, 0.9407, 0.4464], ["O", 0.7513, 0.6677, 0.9749], ["O", 0.4875, 0.2843, 0.7681], ["Hf", 0.2815, 0.6653, 0.642], ["O", 0.1244, 0.9575, 0.8381], ["N", 0.2113, 0.6466, 0.0598], ["Zr", 0.0631, 0.6999, 0.3622], ["N", 0.965, 0.4333, 0.9958], ["O", 0.2031, 0.5944, 0.2958], ["N", 0.0501, 0.3992, 0.4698], ["O", 0.0168, 0.4711, 0.7617], ["O", 0.9925, 0.6983, 0.9342], ["O", 0.713, 0.294, 0.0643], ["Hf", 0.4406, 0.0181, 0.0103], ["Hf", 0.1759, 0.1841, 0.1687], ["O", 0.3309, 0.5336, 0.5111], ["O", 0.9403, 0.8362, 0.3391], ["Hf", 0.1635, 0.8098, 0.9594], ["Zr", 0.8946, 0.993, 0.2388], ["N", 0.7534, 0.8368, 0.1767], ["O", 0.2315, 0.2739, 0.7484], ["Hf", 0.6118, 0.7091, 0.0938], ["Hf", 0.6577, 0.2175, 0.2199], ["Hf", 0.7354, 0.2674, 0.5328], ["N", 0.3399, 0.1867, 0.0687], ["O", 0.3609, 0.0818, 0.835], ["O", 0.3619, 0.0721, 0.5944], ["N", 0.3863, 0.5383, 0.7419], ["N", 0.7302, 0.3589, 0.3504], ["O", 0.7444, 0.0759, 0.3103], ["O", 0.2109, 0.4143, 0.9369], ["Hf", 0.5992, 0.9429, 0.2729], ["Hf", 0.6832, 0.5526, 0.6666], ["O", 0.8917, 0.1791, 0.4987], ["Hf", 0.5183, 0.1115, 0.6951], ["O", 0.6979, 0.2043, 0.7034], ["O", 0.5685, 0.1767, 0.5175], ["Hf", 0.8704, 0.8102, 0.0158], ["Zr", 0.3315, 0.6989, 0.1976], ["O", 0.587, 0.0661, 0.8727], ["O", 0.6308, 0.6372, 0.4778], ["O", 0.4293, 0.5331, 0.2584], ["O", 0.6017, 0.9513, 0.657], ["Hf", 0.3981, 0.3688, 0.1552], ["Zr", 0.2042, 0.0819, 0.7161], ["N", 0.7144, 0.4588, 0.8234], ["N", 0.3674, 0.8041, 0.5598], ["Hf", 0.9076, 0.4334, 0.3377], ["Hf", 0.418, 0.1771, 0.4078], ["Zr", 0.0986, 0.5032, 0.1214], ["N", 0.8308, 0.9206, 0.875], ["O", 0.6165, 0.7283, 0.712], ["Zr", 0.3999, 0.3946, 0.6286], ["O", 0.1126, 0.657, 0.5508], ["Hf", 0.6579, 0.8905, 0.8268], ["Hf", 0.9681, 0.0557, 0.9059], ["O", 0.4485, 0.6526, 0.0406], ["Hf", 0.339, 0.5604, 0.9226], ["O", 0.0482, 0.0785, 0.2929], ["Hf", 0.0657, 0.3182, 0.8533], ["Hf", 0.8766, 0.5546, 0.8797], ["O", 0.5623, 0.856, 0.9768], ["N", 0.9846, 0.2985, 0.2408], ["Hf", 0.9741, 0.5325, 0.5969], ["Hf", 0.3476, 0.2751, 0.9022], ["O", 0.8495, 0.6311, 0.7029], ["Hf", 0.2226, 0.4342, 0.3985], ["Hf", 0.5822, 0.4812, 0.3641], ["Hf", 0.9068, 0.2716, 0.0736], ["N", 0.5042, 0.3019, 0.2927], ["N", 0.4478, 0.41, 0.9833], ["N", 0.2191, 0.3642, 0.2136], ["O", 0.4665, 0.9736, 0.4029], ["Hf", 0.5552, 0.8061, 0.551], ["O", 0.2183, 0.8207, 0.3235], ["N", 0.3014, 0.2936, 0.4894], ["Hf", 0.6831, 0.2873, 0.8691], ["N", 0.0755, 0.1902, 0.0054], ["N", 0.9676, 0.5856, 0.2337], ["O", 0.864, 0.0823, 0.0822], ["O", 0.14, 0.0409, 0.5357], ["Hf", 0.0561, 0.1883, 0.4428], ["O", 0.8955, 0.6212, 0.4493], ["O", 0.8629, 0.2282, 0.8837], ["O", 0.8131, 0.4304, 0.5791], ["O", 0.6746, 0.5966, 0.2403], ["O", 0.2426, 0.7183, 0.8187], ["O", 0.5725, 0.4233, 0.5555], ["O", 0.0223, 0.9072, 0.062], ["Zr", 0.7767, 0.7207, 0.343], ["O", 0.6857, 0.858, 0.4256], ["O", 0.2753, 0.0946, 0.321], ["N", 0.5495, 0.0729, 0.1544], ["O", 0.4995, 0.7922, 0.2271], ["O", 0.0352, 0.1561, 0.7526]]}, "structure_after_r2scan": {"lattice_angstrom": [[10.749, 0.102, 0.271], [0.102, 10.919, -0.179], [0.271, -0.179, 11.089]], "sites_fractional": [["O", 0.3011, 0.9002, 0.0446], ["Hf", 0.2915, 0.9305, 0.46], ["O", 0.7494, 0.6829, 0.9615], ["O", 0.4837, 0.2788, 0.7643], ["Hf", 0.2836, 0.6587, 0.6444], ["O", 0.1172, 0.9571, 0.8441], ["N", 0.2119, 0.6509, 0.062], ["Zr", 0.0619, 0.7084, 0.3715], ["N", 0.9586, 0.4487, 0.9802], ["O", 0.192, 0.5925, 0.2956], ["N", 0.0618, 0.3998, 0.4522], ["O", 0.0287, 0.4761, 0.7497], ["O", 0.9967, 0.7084, 0.9336], ["O", 0.6863, 0.3074, 0.065], ["Hf", 0.4418, 0.017, 0.0151], ["Hf", 0.1545, 0.206, 0.1536], ["O", 0.3475, 0.5259, 0.5085], ["O", 0.9415, 0.8466, 0.3411], ["Hf", 0.1667, 0.8115, 0.9616], ["Zr", 0.9064, 0.0032, 0.2466], ["N", 0.7515, 0.8306, 0.1778], ["O", 0.2323, 0.2686, 0.7475], ["Hf", 0.6112, 0.7029, 0.0942], ["Hf", 0.6675, 0.2016, 0.2152], ["Hf", 0.7453, 0.2567, 0.5294], ["N", 0.3379, 0.1866, 0.0693], ["O", 0.3565, 0.0785, 0.8398], ["O", 0.3659, 0.0659, 0.6032], ["N", 0.3754, 0.524, 0.7404], ["N", 0.7369, 0.3511, 0.3446], ["O", 0.7382, 0.0677, 0.325], ["O", 0.2089, 0.4154, 0.9366], ["Hf", 0.6014, 0.9345, 0.2752], ["Hf", 0.6849, 0.5449, 0.6602], ["O", 0.9151, 0.1856, 0.4941], ["Hf", 0.5262, 0.1039, 0.6938], ["O", 0.6991, 0.2086, 0.7016], ["O", 0.566, 0.1747, 0.5208], ["Hf", 0.8683, 0.8203, 0.0185], ["Zr", 0.3301, 0.6888, 0.2014], ["O", 0.5817, 0.0571, 0.8723], ["O", 0.6379, 0.6264, 0.4778], ["O", 0.4249, 0.5243, 0.262], ["O", 0.6149, 0.9419, 0.6603], ["Hf", 0.4127, 0.3537, 0.1487], ["Zr", 0.2069, 0.0734, 0.7247], ["N", 0.715, 0.4657, 0.8204], ["N", 0.3743, 0.7957, 0.567], ["Hf", 0.9111, 0.4345, 0.3399], ["Hf", 0.4207, 0.1678, 0.4081], ["Zr", 0.0827, 0.5085, 0.1185], ["N", 0.8261, 0.9302, 0.8854], ["O", 0.6142, 0.7191, 0.7134], ["Zr", 0.3974, 0.3806, 0.6261], ["O", 0.1179, 0.6586, 0.5535], ["Hf", 0.6584, 0.8824, 0.831], ["Hf", 0.9586, 0.068, 0.8984], ["O", 0.4541, 0.6343, 0.0437], ["Hf", 0.3399, 0.5557, 0.923], ["O", 0.0471, 0.1144, 0.2869], ["Hf", 0.0631, 0.3256, 0.8449], ["Hf", 0.8783, 0.5682, 0.8671], ["O", 0.5581, 0.851, 0.9812], ["N", 0.9939, 0.3456, 0.1997], ["Hf", 0.9825, 0.5279, 0.5885], ["Hf", 0.3403, 0.2682, 0.9016], ["O", 0.8506, 0.629, 0.6953], ["Hf", 0.2426, 0.4357, 0.3871], ["Hf", 0.5818, 0.4725, 0.3661], ["Hf", 0.8827, 0.2986, 0.0613], ["N", 0.5033, 0.2966, 0.299], ["N", 0.4565, 0.3955, 0.9705], ["N", 0.2313, 0.3702, 0.2061], ["O", 0.466, 0.9721, 0.4061], ["Hf", 0.5647, 0.7961, 0.5563], ["O", 0.2249, 0.816, 0.3339], ["N", 0.2867, 0.2843, 0.491], ["Hf", 0.6574, 0.3051, 0.8693], ["N", 0.065, 0.201, 0.9943], ["N", 0.9537, 0.6025, 0.2367], ["O", 0.8411, 0.1226, 0.1211], ["O", 0.1406, 0.0255, 0.5525], ["Hf", 0.1003, 0.1818, 0.455], ["O", 0.9001, 0.6223, 0.4527], ["O", 0.8466, 0.2314, 0.8881], ["O", 0.8219, 0.4238, 0.5692], ["O", 0.6697, 0.5912, 0.2359], ["O", 0.2553, 0.721, 0.8234], ["O", 0.5771, 0.4156, 0.5559], ["O", 0.0055, 0.9278, 0.0779], ["Zr", 0.783, 0.7089, 0.3305], ["O", 0.6828, 0.8465, 0.4202], ["O", 0.2605, 0.0886, 0.3534], ["N", 0.548, 0.0668, 0.1626], ["O", 0.4921, 0.7906, 0.224], ["O", 0.0317, 0.1574, 0.7519]]}, "run_times": ["r²SCAN and HSE06 on the channel's crystal in our DFT code (4 atoms): 11 s on 16 vCPUs (Intel Xeon).", "melt, quench and vibrations of the glass with PET-MAD, 6 runs (96 atoms): 1,686 to 1,730 s each on 4 vCPUs (AMD EPYC).", "r²SCAN relaxation of the glass in our DFT code, 6 runs (96 atoms): 181 to 949 s each on 16 vCPUs (AMD EPYC, Intel Xeon).", "levels of the glass in our DFT code, once with HSE06 and twice with dielectric-dependent PBE0, 6 runs (96 atoms): 407 to 654 s each on 16 vCPUs (AMD EPYC, Intel Xeon).", "melt and quench of the insulator on the channel with PET-MAD, 10 runs (285 atoms): 857 to 1,638 s each on 16 vCPUs (AMD EPYC, Intel Xeon).", "r²SCAN relaxation of the stack in our DFT code, 10 runs (375 atoms): 457 to 1,540 s each on 16 vCPUs (Intel Xeon)."]}